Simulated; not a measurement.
{"series": "added Cl (1/8 for each (1×1) cell), on bare B2 (110) faces of the class: metal", "what_changes": "the material, and with it the slab's cell and thickness", "about": "These values are gathered from the members' own records, and the series may have further members that aren't given here. A pair of members is compared in the methods that have both. The methods disagree on it if two put it in opposite orders, each by more than any stated margin, and it's otherwise too close to tell if one is within that margin. Signs are counted likewise. A percentage is null where the mean size is within the margin. Agreement between methods doesn't show that they're right.", "quantities": [{"quantity": "the mean energy of 1/2 Cl₂(g) → Cl(surface), in eV", "methods_and_checks": ["r²SCAN+rVV10, on the lowest structures that a search on learned potentials and DFT's relaxations found. A mean or a change counts from the starting surface. RPBE and rev-vdW-DF2 are single points on the r²SCAN+rVV10 structures and lattice, and of those only rev-vdW-DF2 has dispersion. The cell keeps the untreated lattice, so a modified layer can be strained. Energies have no zero-point, thermal or spin–orbit terms, and none is a barrier. Against measurements, r²SCAN+rVV10 overbound atoms on metals by a mean 12% of their bonds (28% for halogens), where RPBE erred by 5%, and its shifts of levels were off by 38%. Both missed our marks."], "members": [{"member": "bare NiAl(110), at 1.1 per nm²", "note": "The added atoms lie on the surface, and break none of its back bonds.", "r²SCAN+rVV10": -2.1, "RPBE": -1.4, "rev-vdW-DF2": -1.85}, {"member": "bare RuAl(110), at 1.0 per nm²", "note": "The added atoms lie on the surface, and break none of its back bonds. Its own record lists a doubt.", "r²SCAN+rVV10": -2.48, "RPBE": -1.81, "rev-vdW-DF2": -2.27}], "agreement": {"margin": 0.03, "all methods": {"on_each_member's_sign": {"agree": 2, "disagree": 0}, "on_each_pair's_order": {"agree": 1, "disagree": 0}}, "RPBE against r²SCAN+rVV10": {"on_each_member's_sign": {"agree": 2, "disagree": 0}, "on_each_pair's_order": {"agree": 1, "disagree": 0}, "mean_difference": 0.685, "mean_absolute_difference_as_percent_of_the_mean_size": 29.9, "mean_absolute_difference_in_changes_between_members_as_percent_of_their_mean_size": 7.9}, "rev-vdW-DF2 against r²SCAN+rVV10": {"on_each_member's_sign": {"agree": 2, "disagree": 0}, "on_each_pair's_order": {"agree": 1, "disagree": 0}, "mean_difference": 0.23, "mean_absolute_difference_as_percent_of_the_mean_size": 10.0, "mean_absolute_difference_in_changes_between_members_as_percent_of_their_mean_size": 10.5}}}, {"quantity": "the change of the work function, in eV", "methods_and_checks": ["r²SCAN+rVV10, on the lowest structures that a search on learned potentials and DFT's relaxations found. A mean or a change counts from the starting surface. RPBE and rev-vdW-DF2 are single points on the r²SCAN+rVV10 structures and lattice, and of those only rev-vdW-DF2 has dispersion. The cell keeps the untreated lattice, so a modified layer can be strained. Energies have no zero-point, thermal or spin–orbit terms, and none is a barrier. Against measurements, r²SCAN+rVV10 overbound atoms on metals by a mean 12% of their bonds (28% for halogens), where RPBE erred by 5%, and its shifts of levels were off by 38%. Both missed our marks."], "members": [{"member": "bare NiAl(110), at 1.1 per nm²", "r²SCAN+rVV10": -0.06, "RPBE": -0.04, "rev-vdW-DF2": -0.03}, {"member": "bare RuAl(110), at 1.0 per nm²", "note": "Its own record lists a doubt.", "r²SCAN+rVV10": 0.07, "RPBE": 0.07, "rev-vdW-DF2": 0.06}], "agreement": {"margin": 0.03, "all methods": {"on_each_member's_sign": {"agree": 1, "disagree": 0, "too_close_to_tell": 1}, "on_each_pair's_order": {"agree": 1, "disagree": 0}}, "RPBE against r²SCAN+rVV10": {"on_each_member's_sign": {"agree": 2, "disagree": 0}, "on_each_pair's_order": {"agree": 1, "disagree": 0}, "mean_difference": 0.01, "mean_absolute_difference_as_percent_of_the_mean_size": 15.4, "mean_absolute_difference_in_changes_between_members_as_percent_of_their_mean_size": 15.4}, "rev-vdW-DF2 against r²SCAN+rVV10": {"on_each_member's_sign": {"agree": 1, "disagree": 0, "too_close_to_tell": 1}, "on_each_pair's_order": {"agree": 1, "disagree": 0}, "mean_difference": 0.01, "mean_absolute_difference_as_percent_of_the_mean_size": 30.8, "mean_absolute_difference_in_changes_between_members_as_percent_of_their_mean_size": 30.8}}}]}